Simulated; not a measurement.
{"material": "amorphous In₂Ti₂O₇ on Ge₇Sn", "family": "amorphous insulators on silicon, germanium and other cubic channels", "design": {"channel": "Ge7Sn", "host": "In", "guest": "Ti", "share": 0.5, "nitrogen": 0}, "what": "one cell of amorphous In₂Ti₂O₇", "formula": "In20Ti20O70", "method": "Quenched from the melt with the learned potential PET-MAD, which also gave the vibrations, and relaxed with its cell in r²SCAN (our DFT code). The gap with vibrations is from one snapshot, so its difference from the gap at rest is noisy. A gap is at Γ. It passes over one filled level for every 20 anions, and up to as many empty ones that are spread over fewer than ten atoms. The optical permittivity is from r²SCAN in VASP.", "check_against_measurements": {"summary": "This method failed its check, against internal photoemission from one group on 12 channels and photoemission from seven groups on silicon. Between channels, a change in the insulator's conduction edge over the channel's valence edge was 0.68 eV off (root mean square), where 0.5 was allowed and predicting no change gives 0.70. A change of insulator was 0.69 eV off for electrons, against 0.64, and 0.87 for holes, against 0.92. Without silica, both were about twice as far off as predicting no change. Against internal photoemission, the conduction edges of insulators other than silica lay 0.5 eV too low on silicon, on average, and 0.5 eV too high on germanium. Barriers for holes were 0.7 eV too high on average, and Al₂O₃'s and HfO₂'s on silicon 0.9 to 2.3 eV too high. Nine of the alloy channels weren't compared, SiGe among them. The channel's gap, which the barrier for electrons subtracts, is unchecked, as are the density, the permittivity and the bonds.", "properties": {}}, "caveats": ["By our own rule, a cell is partly crystallised if its cations' strongest Bragg peak is over half a perfect crystal's. Glassy ones have 0.15 to 0.4 of it, and some lie between.", "The hybrid's gaps of these glasses can miss those of real films by about 2 eV either way. Silica's is 9.9 eV against a measured 8.9 (Afanas'ev and Stesmans, 2000)."], "quench_ps": 14.7, "partly_crystallised": false, "density_g_cm3": 5.169, "optical_permittivity_zz": 4.522, "gap_ev": {"r2scan": 3.009, "hse06": 4.017, "dielectric_dependent_pbe0": 4.49, "dielectric_dependent_pbe0_with_vibrations": 4.147}, "cations": {"In": {"anions_around": 5.75, "median_bond_angstrom": 2.179}, "Ti": {"anions_around": 5.4, "median_bond_angstrom": 1.915}}, "largest_force_left_ev_angstrom": 0.259, "structure_from_learned_potential": {"lattice_angstrom": [[11.232, 0.0, 0.0], [0.0, 11.232, 0.0], [0.0, 0.0, 11.232]], "sites_fractional": [["Ti", 0.6562, 0.6734, 0.1204], ["O", 0.7952, 0.9692, 0.1286], ["O", 0.075, 0.3025, 0.5835], ["Ti", 0.8973, 0.6846, 0.8683], ["In", 0.1161, 0.1516, 0.9008], ["Ti", 0.5718, 0.7656, 0.8628], ["O", 0.7334, 0.5921, 0.4975], ["In", 0.192, 0.5174, 0.2249], ["In", 0.5702, 0.64, 0.5766], ["O", 0.3246, 0.417, 0.3054], ["In", 0.3102, 0.4896, 0.4914], ["O", 0.448, 0.9471, 0.0796], ["O", 0.8877, 0.5198, 0.3131], ["In", 0.6861, 0.4068, 0.5274], ["In", 0.3209, 0.8761, 0.9412], ["In", 0.0732, 0.9237, 0.7025], ["O", 0.8424, 0.5202, 0.8191], ["O", 0.7316, 0.9829, 0.3562], ["In", 0.1764, 0.6719, 0.7103], ["O", 0.3236, 0.5656, 0.663], ["O", 0.9995, 0.7408, 0.761], ["O", 0.9993, 0.8882, 0.1511], ["O", 0.2613, 0.5329, 0.0476], ["Ti", 0.8534, 0.9013, 0.2664], ["O", 0.0901, 0.6682, 0.22], ["O", 0.6593, 0.5752, 0.2724], ["In", 0.0919, 0.726, 0.3993], ["O", 0.013, 0.9916, 0.8777], ["O", 0.7603, 0.5717, 0.0589], ["O", 0.2908, 0.189, 0.4393], ["O", 0.5047, 0.4961, 0.4756], ["O", 0.5116, 0.8368, 0.2933], ["O", 0.4873, 0.6107, 0.1359], ["O", 0.5855, 0.3843, 0.1322], ["Ti", 0.639, 0.1739, 0.3444], ["Ti", 0.6835, 0.4895, 0.844], ["O", 0.9674, 0.0119, 0.3206], ["O", 0.2158, 0.3088, 0.8975], ["O", 0.1579, 0.217, 0.2497], ["O", 0.1801, 0.7919, 0.0167], ["In", 0.9861, 0.4048, 0.4332], ["O", 0.2145, 0.864, 0.3298], ["O", 0.3834, 0.264, 0.1182], ["O", 0.9097, 0.7707, 0.3849], ["Ti", 0.1883, 0.1862, 0.5865], ["Ti", 0.6994, 0.1618, 0.6532], ["O", 0.693, 0.3391, 0.3475], ["O", 0.5404, 0.0719, 0.4507], ["Ti", 0.4387, 0.1914, 0.5272], ["O", 0.6651, 0.8077, 0.5102], ["In", 0.1025, 0.4476, 0.9609], ["O", 0.1323, 0.7807, 0.5672], ["O", 0.6265, 0.4907, 0.6958], ["In", 0.7692, 0.4283, 0.1877], ["O", 0.3229, 0.3211, 0.605], ["O", 0.4892, 0.9141, 0.8516], ["Ti", 0.0034, 0.2517, 0.1802], ["O", 0.8025, 0.2401, 0.7519], ["O", 0.0066, 0.6087, 0.9774], ["O", 0.7418, 0.7526, 0.7975], ["O", 0.9417, 0.2559, 0.3322], ["O", 0.4378, 0.4206, 0.9115], ["O", 0.2599, 0.0552, 0.9754], ["In", 0.3039, 0.4071, 0.7688], ["O", 0.8659, 0.4097, 0.5691], ["O", 0.1297, 0.523, 0.4214], ["O", 0.1169, 0.4964, 0.7721], ["O", 0.7635, 0.1713, 0.5029], ["O", 0.5871, 0.601, 0.9152], ["In", 0.9245, 0.0935, 0.476], ["Ti", 0.0491, 0.7442, 0.0769], ["Ti", 0.9289, 0.9764, 0.02], ["Ti", 0.3252, 0.2372, 0.2807], ["O", 0.6743, 0.3388, 0.9208], ["O", 0.7889, 0.0878, 0.9485], ["In", 0.5134, 0.4578, 0.2898], ["Ti", 0.5891, 0.9135, 0.4126], ["O", 0.6358, 0.8082, 0.0157], ["In", 0.7641, 0.8689, 0.6569], ["O", 0.9062, 0.8075, 0.9753], ["In", 0.1537, 0.0349, 0.312], ["O", 0.6529, 0.0149, 0.6861], ["O", 0.4838, 0.2608, 0.3583], ["O", 0.2474, 0.8521, 0.7612], ["In", 0.9581, 0.386, 0.7223], ["Ti", 0.3636, 0.8037, 0.362], ["O", 0.0672, 0.3987, 0.1408], ["In", 0.4128, 0.9137, 0.6787], ["O", 0.1094, 0.0728, 0.4944], ["O", 0.33, 0.0744, 0.2362], ["O", 0.0148, 0.1232, 0.0728], ["O", 0.4266, 0.8641, 0.4984], ["O", 0.1495, 0.1053, 0.7206], ["O", 0.5194, 0.7549, 0.7011], ["O", 0.8512, 0.2939, 0.0937], ["Ti", 0.7949, 0.6464, 0.3582], ["O", 0.5751, 0.2626, 0.6066], ["O", 0.7568, 0.7606, 0.2274], ["O", 0.3271, 0.6514, 0.3787], ["Ti", 0.4138, 0.5733, 0.9988], ["Ti", 0.816, 0.2424, 0.9304], ["In", 0.6296, 0.0009, 0.0489], ["O", 0.6207, 0.1283, 0.2007], ["O", 0.9115, 0.9668, 0.6176], ["O", 0.9765, 0.2988, 0.8886], ["Ti", 0.5124, 0.3079, 0.0125], ["O", 0.5193, 0.1486, 0.978], ["O", 0.4, 0.7072, 0.914], ["O", 0.3748, 0.0891, 0.6299], ["Ti", 0.38, 0.0914, 0.0754]]}, "structure_after_r2scan": {"lattice_angstrom": [[10.973, -0.097, -0.249], [-0.097, 11.052, -0.078], [-0.249, -0.078, 11.594]], "sites_fractional": [["Ti", 0.672, 0.6989, 0.1478], ["O", 0.7889, 0.9732, 0.1008], ["O", 0.0726, 0.3071, 0.5777], ["Ti", 0.914, 0.6762, 0.8768], ["In", 0.1201, 0.1469, 0.8871], ["Ti", 0.599, 0.7382, 0.8723], ["O", 0.6832, 0.6097, 0.5257], ["In", 0.1882, 0.5259, 0.2273], ["In", 0.5039, 0.6185, 0.5964], ["O", 0.3172, 0.4041, 0.2922], ["In", 0.297, 0.4261, 0.4886], ["O", 0.4574, 0.9445, 0.0827], ["O", 0.906, 0.6199, 0.4182], ["In", 0.6666, 0.4121, 0.5241], ["In", 0.3368, 0.8509, 0.9427], ["In", 0.0798, 0.9054, 0.7099], ["O", 0.844, 0.5149, 0.8214], ["O", 0.7279, 0.0352, 0.3218], ["In", 0.1881, 0.657, 0.7022], ["O", 0.3331, 0.5443, 0.6524], ["O", 0.0193, 0.7265, 0.7777], ["O", 0.0138, 0.918, 0.1539], ["O", 0.2855, 0.5301, 0.0591], ["Ti", 0.8615, 0.9537, 0.2441], ["O", 0.0706, 0.6707, 0.2286], ["O", 0.6688, 0.5836, 0.3002], ["In", 0.0651, 0.7331, 0.4057], ["O", 0.0133, 0.9846, 0.8694], ["O", 0.7822, 0.595, 0.1097], ["O", 0.2866, 0.2093, 0.439], ["O", 0.4832, 0.4762, 0.465], ["O", 0.4918, 0.8394, 0.3059], ["O", 0.5075, 0.6417, 0.1365], ["O", 0.5602, 0.4186, 0.1383], ["Ti", 0.6299, 0.1832, 0.3088], ["Ti", 0.6855, 0.4529, 0.8284], ["O", 0.9413, 0.0996, 0.2838], ["O", 0.2271, 0.3002, 0.8977], ["O", 0.1404, 0.2193, 0.2617], ["O", 0.2018, 0.7878, 0.0443], ["In", 0.9761, 0.4305, 0.447], ["O", 0.2093, 0.8597, 0.3527], ["O", 0.3771, 0.2499, 0.1167], ["O", 0.9415, 0.8786, 0.3744], ["Ti", 0.1776, 0.1783, 0.5775], ["Ti", 0.7022, 0.1625, 0.6583], ["O", 0.6941, 0.3321, 0.3533], ["O", 0.5432, 0.0451, 0.4393], ["Ti", 0.4394, 0.161, 0.5081], ["O", 0.7043, 0.8353, 0.489], ["In", 0.1234, 0.4454, 0.9586], ["O", 0.1201, 0.767, 0.5746], ["O", 0.5977, 0.4687, 0.6952], ["In", 0.7577, 0.4286, 0.1967], ["O", 0.3239, 0.2925, 0.6234], ["O", 0.5081, 0.8989, 0.8624], ["Ti", 0.9979, 0.2627, 0.1804], ["O", 0.7701, 0.28, 0.7646], ["O", 0.0241, 0.6062, 0.9884], ["O", 0.7637, 0.7558, 0.8191], ["O", 0.9243, 0.3691, 0.2861], ["O", 0.447, 0.4063, 0.9193], ["O", 0.2559, 0.0334, 0.9626], ["In", 0.3198, 0.3922, 0.7735], ["O", 0.8527, 0.4228, 0.5725], ["O", 0.1429, 0.5167, 0.4226], ["O", 0.1307, 0.489, 0.7742], ["O", 0.8058, 0.1582, 0.5476], ["O", 0.6193, 0.5764, 0.913], ["In", 0.9165, 0.0326, 0.4822], ["Ti", 0.0581, 0.7505, 0.0873], ["Ti", 0.9306, 0.9856, 0.0032], ["Ti", 0.3146, 0.2324, 0.2673], ["O", 0.6731, 0.3297, 0.9443], ["O", 0.7881, 0.0829, 0.9216], ["In", 0.4849, 0.5109, 0.2828], ["Ti", 0.6194, 0.9172, 0.3767], ["O", 0.6485, 0.7978, 0.0174], ["In", 0.7428, 0.8566, 0.6695], ["O", 0.9243, 0.8055, 0.9873], ["In", 0.1281, 0.0209, 0.2936], ["O", 0.64, 0.0141, 0.6882], ["O", 0.4732, 0.2274, 0.3436], ["O", 0.2648, 0.8344, 0.7642], ["In", 0.9558, 0.3847, 0.7183], ["Ti", 0.3558, 0.7878, 0.3761], ["O", 0.0856, 0.392, 0.1239], ["In", 0.4338, 0.9022, 0.6841], ["O", 0.1026, 0.0675, 0.4753], ["O", 0.2984, 0.0641, 0.2195], ["O", 0.0035, 0.1387, 0.0481], ["O", 0.4073, 0.7764, 0.5283], ["O", 0.1441, 0.0958, 0.7082], ["O", 0.5657, 0.7596, 0.7041], ["O", 0.8435, 0.2991, 0.0891], ["Ti", 0.7566, 0.6828, 0.4083], ["O", 0.5769, 0.245, 0.5811], ["O", 0.7341, 0.8057, 0.2696], ["O", 0.3364, 0.6375, 0.3188], ["Ti", 0.4382, 0.5565, 0.0099], ["Ti", 0.8261, 0.2429, 0.9367], ["In", 0.6216, 0.9981, 0.0008], ["O", 0.6169, 0.1825, 0.1582], ["O", 0.9084, 0.9321, 0.6322], ["O", 0.9793, 0.2946, 0.8755], ["Ti", 0.5217, 0.2934, 0.0275], ["O", 0.498, 0.1422, 0.9626], ["O", 0.418, 0.6781, 0.9061], ["O", 0.3701, 0.0521, 0.5984], ["Ti", 0.3675, 0.0786, 0.0721]]}, "run_times": ["r²SCAN and HSE06 on the channel's crystal in our DFT code (8 atoms): 55 s on 16 vCPUs (Intel Xeon).", "melt, quench and vibrations of the glass with PET-MAD, 6 runs (110 atoms): 2,303 to 4,123 s each on 4 vCPUs (AMD EPYC).", "r²SCAN relaxation of the glass in our DFT code, 6 runs (110 atoms): 194 to 642 s each on 16 vCPUs (AMD EPYC).", "levels of the glass in our DFT code, once with HSE06 and twice with dielectric-dependent PBE0, 6 runs (110 atoms): 297 to 494 s each on 16 vCPUs (AMD EPYC).", "melt and quench of the insulator on the channel with PET-MAD, 10 runs (247 atoms): 1,132 to 3,773 s each on 16 vCPUs (AMD EPYC).", "r²SCAN relaxation of the stack in our DFT code, 10 runs (247 atoms): 368 to 1,317 s each on 16 vCPUs (AMD EPYC, Intel Xeon)."]}